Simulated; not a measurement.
{"formula": "Hf2ZnSb", "space_group": "P2_1/m", "property": "orbital make-up of the electronic states", "method": {"name": "r²SCAN, with Löwdin's projections of the states", "program": "our DFT code", "known_error": "In our tests on 61 crystals, our DFT code and VASP agreed within 0.05 eV on a centre and 1 point on a share nine times in ten, but another choice of orbitals often changes a share by 10 to 60% of itself, and typically moves a centre by 0.1 eV, or by 0.3 for an early metal's d and 0.7 for a metal's p."}, "notes": ["Our DFT code projects the states on free atoms' orbitals, made orthogonal by Löwdin's method, and our own script averages over energy, so counts and shares are approximate.", "A shell's centre is the mean energy of the middle 80% of its filled states, over all its element's atoms, and its marks are the means around their 10% and 90% points. Its count includes its share of the bonds, so a formally empty shell has one too.", "In our tests against measurement (in arXiv:1505.05245 and arXiv:2007.11150), r²SCAN put the d states of Zn and Cd 1.6 to 3.2 eV too high.", "Energies are from the Fermi level, and states are counted down to −17 eV. A shell may have gaps between its marks, so its centre is a mean and needn't be a level. Weight in a distant band can pull a mark far out, and the centre too.", "Densities of states are of both spins, and are converged to about 5%, except beside narrow peaks and in dips. Those at the Fermi level are averaged over about 0.1 eV, so beside a steep edge they take in its tail.", "The rest of the states lies in shells that aren't named, such as most elements' outer s, or in no orbital, as between the atoms. Most metals' empty p shells aren't projected on, so their neighbours' counts and shares take in part of that weight.", "These states are calculated without spin–orbit coupling, which would split Hf 5d and Sb 5p."], "values": {"filled_shells": {"Hf 5d": {"electrons_per_atom": 3.4, "centre_eV": -2.08, "lower_mark_eV": -6.3, "upper_mark_eV": -0.4}, "Zn 3d": {"electrons_per_atom": 9.9, "centre_eV": -7.72, "lower_mark_eV": -7.9, "upper_mark_eV": -7.5}, "Sb 5s": {"electrons_per_atom": 1.5, "centre_eV": -10.78, "lower_mark_eV": -11.8, "upper_mark_eV": -6.4}, "Sb 5p": {"electrons_per_atom": 3.8, "centre_eV": -4.16, "lower_mark_eV": -6.8, "upper_mark_eV": -2.2}}, "states_at_the_fermi_level_per_eV_per_atom": 0.43, "mean_states_per_eV_per_atom_in_ranges_from_the_fermi_level": {"−1.5 to 0 eV": 0.69, "−0.3 to 0 eV": 0.48, "0 to 0.3 eV": 0.41, "0 to 1.5 eV": 0.39}, "shares_at_the_fermi_level_percent": {"Hf 5d": 87, "Sb 5p": 4, "Zn 3d": 1, "the rest": 8}, "states_at_the_fermi_level_per_eV_per_atom_of_its_element": {"Hf 5d": 0.74, "Zn 3d": 0.021, "Sb 5s": 0.006, "Sb 5p": 0.061}}, "structure": {"cell": {"a": 5.612, "b": 3.924, "c": 7.767, "beta": 110.77}, "sites": [["Hf", "2e", 0.1862, 0.25, 0.4326], ["Hf", "2e", 0.2123, 0.25, 0.918], ["Zn", "2e", 0.678, 0.25, 0.2928], ["Sb", "2e", 0.6632, 0.25, 0.7864]], "relaxed_in": "r²SCAN", "starting_structure": "a calculated one from the Alexandria database"}, "ground_state": {"method": "r²SCAN", "program": "our DFT code", "energy_above_hull_meV_per_atom": 79, "magnetic_order": "none"}, "notes_on_the_results": {"notes": ["Within 1.5 eV of the Fermi level the density of states, per eV and atom and averaged over about 0.1 eV, is highest (0.96) at −1.15 eV. It stays above half of that from −1.68 to −0.18 eV, which reaches beyond those 1.5 eV. Within 1.5 eV of the Fermi level it is lowest (0.25) at +0.70 eV."]}, "run_times": {"this_property": ["Our DFT code, r²SCAN single point with density of states (8 atoms, 315 k-points, 1,989-point k-mesh for the density of states): 54 s on 16 vCPUs (Intel Xeon)."]}}